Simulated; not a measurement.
{"formula": "Ti3S4", "space_group": "C2/m", "property": "plasma frequency and Fermi velocity", "method": {"name": "r²SCAN", "program": "The DFT code and BoltzTraP2 26.3.1", "known_error": "In our tests on 28 metals, its plasma frequencies missed the measured ones by 13% in the median and were mostly too high, most of all in the magnets Fe and FeSn, at 1.7 and 2.6 times the measured."}, "notes": ["BoltzTraP2 interpolated the bands from 463 irreducible k-points. The sums over the Fermi surface are at 300 K, without spin–orbit coupling. The plasma frequency is Drude's, unscreened. All electrons are taken to have one mean free path λ, which isn't calculated. Correlations that make electrons heavier are left out.", "These are the figures of the magnetic order that is given, and can change much with that order.", "The remaining notes are on the crystal's structure and ground state.", "Without a U, r²SCAN can turn an insulating sulfide or selenide with moments into a metal, as r²SCAN did GaV₄S₈ in our tests, though most such metals had no gap in HSE06 either.", "r²SCAN can give a metal moments that are too large, or that the real one lacks, and can choose the wrong order."], "caution": "The crystal's structure or ground state is in some doubt; see the notes after the results.", "structure": {"cell": {"a": 13.25, "b": 3.378, "c": 6.015, "beta": 116.56}, "sites": [["Ti", "2a", 0, 0, 0], ["Ti", "4i", 0.2548, 0, 0.2778], ["S", "4i", 0.1208, 0, 0.4502], ["S", "4i", 0.3691, 0, 0.0335]], "relaxed_in": "r²SCAN", "starting_structure": "a calculated one from the Alexandria database"}, "values": {"plasma_frequency_eV": 2.47, "rms_fermi_velocity_1e5_m_per_s": 2.85, "resistivity_times_mean_free_path_1e-16_ohm_m2": 25.4, "lowest_plasma_frequency_eV": 2.04, "highest_plasma_frequency_eV": 2.88, "resistivity_times_mean_free_path_along_best_axis_1e-16_ohm_m2": 19.6, "resistivity_times_mean_free_path_along_worst_axis_1e-16_ohm_m2": 34.7, "spin_polarisation_of_current_percent": -15}, "ground_state": {"method": "r²SCAN", "program": "dft", "energy_above_hull_meV_per_atom": 35, "magnetic_order": "ferromagnetic", "kind_of_order_is_decided_in_this_method": false}, "notes_on_the_results": {"notes": ["The plasma frequency is 2.88 eV normal to the ab plane, 2.42 along b and 2.04 along a, with a root mean square of 2.47.", "The resistivity times λ is 19.6 × 10⁻¹⁶ Ω m² normal to the ab plane, 26.1 along b and 34.7 along a, with a harmonic mean of 25.4.", "The mean plasma frequency is 1.60 eV for the majority spin and 1.87 eV for the minority spin, which add in squares. In these sums the two spins have 0.32 and 0.17 states per eV and atom, with root-mean-square velocities of 2.30 and 3.67 × 10⁵ m/s. With one relaxation time, the current's spin polarisation is 15%, in favour of the minority spin.", "The remaining notes are on the crystal's structure and ground state.", "The crystal lies 35 meV per atom above another structure of this formula, one built by analogy with a form of Ti₃Se₄, in space group P6_3/m.", "The magnetic order is undecided, since the lowest states are too close to rank with confidence."]}, "run_times": {"this_property": ["r²SCAN single point with band energies, 3 runs (7 atoms, 864 k-points, spin-polarised): from 20 s (bands at 463 k-points) to 22 s (bands at 320 k-points) on 16 vCPUs (AMD EPYC), summing to 63 s.", "BoltzTraP2, band interpolation and Boltzmann transport, 2 runs (7 atoms, 10 bands): 5 s (463 irreducible k-points) and 6 s (176 irreducible k-points) on 4 vCPUs (AMD EPYC).", "Together these used 18 vCPU-minutes."]}}